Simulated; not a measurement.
{"formula": "Ti4IrZn3", "space_group": "P4/mmm", "property": "magnetic moments under pressure", "method": {"name": "r²SCAN, from cells of slightly less and more volume with the shape and atoms relaxed, at 0 K", "program": "dft", "known_error": "In our tests of r²SCAN on three strongly magnetic metals, the net moment's fall with pressure was within 12% of the measured one in two of them, but three times too small in YFe₂, and in 29 crystals whose d ln m/d ln V was 1 or more, another meta-GGA found no magnetic order in half, and typically differed by a factor of two in the rest."}, "notes": ["The values leave out spin–orbit coupling."], "caution": "The crystal's structure or ground state is in some doubt; see the notes after the results.", "values": {"log_moment_slope_with_log_volume": 6.27, "hydrostatic_bulk_modulus_GPa": 144}, "structure": {"cell": {"a": 4.381, "c": 6.313}, "sites": [["Ti", "4i", 0, 0.5, 0.2474], ["Ir", "1a", 0, 0, 0], ["Zn", "1b", 0, 0, 0.5], ["Zn", "1c", 0.5, 0.5, 0], ["Zn", "1d", 0.5, 0.5, 0.5]], "relaxed_in": "r²SCAN", "starting_structure": "a calculated one from the Alexandria database"}, "ground_state": {"method": "r²SCAN", "program": "dft", "energy_above_hull_meV_per_atom": 60, "magnetic_order": "antiferromagnetic", "kind_of_order_is_decided_in_this_method": false}, "notes_on_the_results": {"notes": ["With 2% less and more volume (steps of 0.02 in ln V), and the shape and atoms relaxed, in the same magnetic order, the pressure changes by +3.01 and −2.75 GPa, which is a bulk modulus of 144 GPa. Each 1% of volume changes a by 0.25% and c by 0.49%.", "The integral of the spin density's size, which is 0.19 μB per atom, changes by −12.96% when squeezed and by +12.13% when stretched, so d ln m/d ln V is 6.27.", "The remaining notes are on the crystal's structure and ground state.", "The magnetic order is undecided, since the lowest states are too close to rank with confidence. Only some starts reach its moments, and DFT often gives such a metal moments that the real one lacks, so this one's may not be real."]}, "run_times": {"this_property": ["r²SCAN relaxation in a fixed cell, 5 runs (16 atoms, 384 k-points, spin-polarised): from 19 s (1 step) to 54 s (3 steps) on 16 vCPUs, summing to 3.1 min."]}}